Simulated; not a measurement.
{"step": "Al(CH3)2* + ScBr3* → Al(CH3)2Br* + ScBr2*", "face": "Al₃Sc(111)", "about": "Part of a network of reactions for the thermal atomic layer deposition of Al3Sc on itself. The slab was cut from the crystal at rev-vdW-DF2's lattice (a = 4.094 Å), and is 7.3 Å thick, with its lowest 50% of atoms held and Al and Sc outermost. In rev-vdW-DF2 it had the lowest surface energy of 9 endings of 5 low-index faces that aren't polar, each in its smallest cell, at chemical potentials midway between those of the film's equilibria with its two neighbouring solids. In rev-vdW-DF2's tests of this slab with Cl, CO and an adatom, a finer k-mesh than the energies' moved an energy of adsorption by up to 0.03 eV (2.3%), a wider cell (where the site was the same) by 0.04 eV (2.8%), and more held layers by 0.11 eV (7.6%), where the percentages are of those energies' mean size.", "method": "Plane-wave PAW DFT in our DFT code. rev-vdW-DF2 made the structures and vibrations, from starts that learned potentials proposed, and r²SCAN+rVV10, optB88-vdW and RPBE are single points on those structures. optB88-vdW is close kin to rev-vdW-DF2, so their agreement shows little, and RPBE has no dispersion, so it binds large fragments too weakly. A star marks what is adsorbed. Each fragment is alone in its cell on a clean face, where a film that grows is crowded and rough. Energies are electronic, with no zero-point energy unless they say so. The slab is Al48Sc16, with its lowest 32 atoms held, in a cell of 1.16 nm² by 25 Å, with a dipole correction. Its k-mesh is 2×2 shifted for structures and 3×3 shifted for energies, which are extrapolated from a Gaussian smearing of 0.2 eV. Each energy had a search for lower electronic states. rev-vdW-DF2's also tested for a magnet, and the other methods have spin only where it found one. Wavenumbers are with the slab held still, so by the reduced mass the stretch of a bond to one of its atoms is too low, by up to about half where that atom is much the lighter. Reactants and products are each at their lowest found, and apart, from runs that aren't among those timed here. For a metal complex that any cycle doses, a whole silane, H2, O2, O3 and N2O, that is only among the forms in which it lands from the gas. Atoms count as bonded within 1.22 times the sum of their covalent radii plus 0.1 Å, and hollows of different stacking aren't told apart.", "search": "The learned potential PET-MAD began 18 scans and 40 guesses with the bonds half made, and refined the lowest, which it also tried at 24 other places. Another learned potential climbed from 32 copies of the lowest tops. DFT tried 4 of the lowest paths, and a lower one may exist. Moves between sites and conformers are taken to be faster than the step. One calculator jumped between all these structures, which is the likely cause of any warning on its trajectory's energy.", "known_errors": ["Against 15 barriers of small molecules on Ru, Rh, Ir and NiAl, derived from measurements (three are those of functionals that match molecular beams, one of them RPBE), the mean absolute error was 0.41 eV (46% of the mean size) in rev-vdW-DF2, 0.50 (55%) in r²SCAN+rVV10, 0.35 (39%) in optB88-vdW and 0.16 (18%) in RPBE. On average rev-vdW-DF2 put the 7 from the gas 0.56 eV (77%) too low, the 5 splittings on the surface 0.29 eV (31%) too low and the 3 recombinations 0.28 eV (22%) too high. In rev-vdW-DF2, 29 differences between them of over 0.2 eV (0.87 on average) were 58% off, and 86% had the right sign. So rev-vdW-DF2 missed our pass mark (0.2 eV and 25%, with differences under 50% off and 85% right in sign). RPBE met it. Trends between faces are barely tested. No measured case had a halogen, a precursor or a large ligand, or was on Mo or a silicide.", "In all 26 whole reactions that were checked against tabulated enthalpies (of metal halides, carbonyls and RuO₄), all four methods put the way from the gaseous precursor to the film too far uphill, by a mean 1.6 to 1.9 eV a molecule (47% to 57% of the mean size). Their spread doesn't show this error, and how it's shared among the steps is unknown.", "A random 162 steps were searched again on PET-MAD alone, about three times as hard and from another seed. In rev-vdW-DF2 its top was over 0.1 eV lower (about 14% of a typical barrier) in 24, and that much higher in 11. Only 10 of the lower ones were converged saddles that lead to the products, and those were at most 0.5 eV lower.", "As a test of the program alone, VASP made r²SCAN+rVV10 single points on the same structures for 1099 steps of smaller fragments without spin. Its barriers differed from our DFT code's by a mean 0.004 eV (0.6% of their mean size), and by at most 0.03."], "outcome": "The top is a saddle that was converged on DFT's forces, with a negative curvature along its mode. DFT relaxations from its two sides gave the structures before and after it. Those could stop at 0.05 eV/Å, so either may be a shelf and no true minimum. It's the highest point of a path of several stages, not all of which DFT followed.", "top_above_the_reactants_eV": {"r²SCAN+rVV10": 1.17, "optB88-vdW": 1.11, "RPBE": 1.22}, "reaction_energy_eV": {"rev-vdW-DF2": 0.91, "r²SCAN+rVV10": 0.97, "optB88-vdW": 0.9, "RPBE": 0.82, "range": "0.15 eV, 17% of their mean size (0.07 eV without RPBE)", "signs": "agree"}, "rates": {"about": "By transition-state theory, at kT/h over the highest in free energy of the top and the two sides, with no tunnelling, diffusion or count of equivalent paths. Where two fragments meet, a constant is per site, and is to be multiplied by both coverages. The adsorbate's atoms vibrate harmonically on a rigid slab, with imaginary modes and those under 50 cm⁻¹ raised to that, which understates the entropy of what is loosely bound.", "°C": [200, 300, 400], "forward": {"rev-vdW-DF2_zero_point_change_to_the_top_eV": -0.02, "rev-vdW-DF2_prefactor_over_the_top_at_300_°C_per_s": "1.6e+12", "log10_rate_constant_per_s": {"rev-vdW-DF2": [0.4, 2.5, 3.9], "r²SCAN+rVV10": [0.0, 2.1, 3.6], "optB88-vdW": [0.6, 2.6, 4.1], "RPBE": [-0.6, 1.6, 3.2], "range": [1.2, 1.0, 0.9], "range_without_RPBE": [0.6, 0.5, 0.5]}}, "backward": {"rev-vdW-DF2_zero_point_change_to_the_top_eV": -0.02, "rev-vdW-DF2_prefactor_over_the_top_at_300_°C_per_s": "8.8e+11", "log10_rate_constant_per_s": {"rev-vdW-DF2": [9.9, 10.3, 10.5], "r²SCAN+rVV10": [10.1, 10.4, 10.7], "optB88-vdW": [10.0, 10.4, 10.6], "RPBE": [7.9, 8.6, 9.1], "range": [2.2, 1.8, 1.6], "range_without_RPBE": [0.2, 0.1, 0.2]}}}, "in_rev-vdW-DF2": {"apart": {"Al(CH3)2*": "Al to 2 Al and 1 Sc; C to 1 Sc", "ScBr3*": "Sc to 3 Al; Br to 1 Sc (×3)", "Al(CH3)2Br*": "Al to 2 Al and 1 Sc; Br to 1 Sc", "ScBr2*": "Sc to 3 Al and 2 Sc; Br to 1 Sc (×2)"}, "along_the_path": {"before": {"eV_against_the_top_on_the_structures_mesh": -0.61, "parting_Sc10–Br13_Å": 2.65, "forming_Al1–Br13_Å": 2.56, "bonded": "Al to 1 Al and 1 Sc; C to 1 Sc; Sc to 3 Al and 1 Sc; Br to 1 Sc (×2)"}, "top": {"eV_against_the_top_on_the_structures_mesh": 0.0, "parting_Sc10–Br13_Å": 4.05, "forming_Al1–Br13_Å": 2.39, "bonded": "Al to 2 Al and 1 Sc; C to 1 Sc; Sc to 3 Al; Br to 1 Sc (×2)"}, "after": {"eV_against_the_top_on_the_structures_mesh": -0.34, "parting_Sc10–Br13_Å": 5.52, "forming_Al1–Br13_Å": 2.67, "bonded": "Al to 2 Al and 1 Sc; Sc to 3 Al; Br to 1 Sc (×2); Br to 1 Al and 1 Sc"}}, "at_the_top": {"bonds_to_the_slab_Å": {"Al1–Al(s)": [2.83, 3.15], "Al1–Sc(s)": [2.99], "C6–Sc(s)": [2.73], "Sc10–Al(s)": [2.83, 2.84, 2.91], "Br11–Sc(s)": [2.76], "Br12–Sc(s)": [2.81]}, "own_bonds_Å": {"Al1–C2": 1.97, "Al1–C6": 2.05, "Sc10–Br11": 2.6, "Sc10–Br12": 2.6, "Al1–Br13": 2.39}, "bader_charge_e": -0.42, "bader_charges_e": {"Al1": 1.81, "C2": -0.71, "C6": -0.74, "Sc10": 1.45, "Br11": -0.67, "Br12": -0.67, "Br13": -0.79}, "work_function_eV": {"clean": 4.43, "with_it": 4.74}, "d_band_centre_of_the_bonded_atoms_when_clean_eV": 1.95, "largest_move_of_a_slab_atom_Å": 0.3, "wavenumbers_cm-1": "38i 33 38 48 53 59 66 75 94 102 121 135 149 157 163 167 194 231 242 256 294 490 542 600 622 660 677 1168 1180 1328 1391 1396 1433 2750 2815 2915 2962 2988 3012", "structure_Å": "Al1 0.00 0.00 2.42; C2 -0.17 1.65 3.48; H3 0.58 2.41 3.23; H4 -1.17 2.11 3.38; H5 -0.05 1.38 4.55; C6 1.80 -0.96 2.68; H7 2.36 -0.34 3.40; H8 2.58 -1.29 1.96; H9 1.47 -1.85 3.27; Sc10 1.56 -3.91 2.00; Br11 -0.46 -5.38 2.73; Br12 3.81 -4.96 2.77; Br13 -1.54 -1.62 3.27; Sc(s) 1.63 -0.54 -0.02; Al(s) -1.27 -0.49 -0.06; Al(s) 0.20 2.02 0.02; Al(s) 1.64 -5.62 -0.26; Al(s) 0.09 -2.94 -0.21; Al(s) 3.17 -2.93 -0.23; Sc(s) -1.19 -5.49 0.07; Sc(s) 4.47 -5.46 0.09"}}, "run_times": ["a search for a fragment's poses with the learned potential PET-MAD (73 atoms): 582 s on 16 vCPUs (AMD EPYC).", "a search for a step's saddles with the learned potential PET-MAD (77 atoms): 2,440 s on 16 vCPUs (AMD EPYC).", "rev-vdW-DF2 search for a saddle and its ends in our DFT code, with the learned potential PET-MAD choosing the steps, 2 runs (77 atoms): 690 to 1,355 s each on 16 vCPUs (AMD EPYC).", "rev-vdW-DF2 relaxation of a slab in our DFT code (64 atoms): 17 s on 16 vCPUs (AMD EPYC).", "rev-vdW-DF2 single point on a slab in our DFT code, with a search for lower electronic states, 3 runs (64 to 77 atoms): 14 to 182 s each on 16 vCPUs (AMD EPYC).", "r²SCAN+rVV10 single point on a slab in our DFT code, with a search for lower electronic states, 2 runs (64 to 77 atoms): 59 to 165 s each on 16 vCPUs (AMD EPYC).", "optB88-vdW single point on a slab in our DFT code, with a search for lower electronic states, 2 runs (64 to 77 atoms): 23 to 44 s each on 16 vCPUs (AMD EPYC).", "RPBE single point on a slab in our DFT code, with a search for lower electronic states, 2 runs (64 to 77 atoms): 12 to 20 s each on 16 vCPUs (AMD EPYC).", "searches for saddles and their ends with a learned potential, and not DFT (77 atoms): 33 s on one shared H100.", "rev-vdW-DF2 force constants of an adsorbate by finite differences in our DFT code, 3 runs (77 atoms): 169 to 445 s each on 16 vCPUs (AMD EPYC)."]}